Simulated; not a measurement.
{"formula": "K2RuO3(OH)2", "space_group": "P2_12_12_1", "property": "magnetic ordering temperature, exchange couplings and magnons", "method": {"name": "r²SCAN fit to collinear orders' energies, with a classical Monte Carlo", "program": "The DFT code and UppASD 6.0.2", "known_error": "On insulators in our tests, it came within a quarter of the measured ordering temperature for 8 of 17, and was mostly too high."}, "notes": ["These values belong to the calculated collinear order, which may well not be the real one, and another order would have others.", "The couplings are from the energies of collinear orders, with the relaxed crystal held. 14 runs were made, in cells of up to 80 atoms. The k-meshes have 12 to 24 points.", "The magnons are from linear spin-wave theory without anisotropy.", "The Curie–Weiss temperature is much rougher than an ordering temperature, and can have the wrong sign where couplings compete.", "A coupling's neighbours are the number of such pairs that an atom of its first site has, on average.", "With the same couplings, quantum spins S would have mean-field and Curie–Weiss temperatures (S + 1)/S times as large as these classical ones.", "The remaining notes are on the crystal's structure and ground state.", "r²SCAN can choose the wrong magnetic order, or give one to a crystal that really has none."], "caution": "The crystal's structure or ground state is in some doubt; see the notes after the results.", "values": {"neel_temperature_K": 4.4, "mean_field_temperature_K": 6.0, "curie_weiss_temperature_K": -0.53, "model_keeps_the_order": true, "magnon_bandwidth_meV": 2.2, "fastest_magnon_speed_km_per_s": 0.58, "mean_spins_with_what_they_induce_μB": {"Ru": 2.0}, "chief_couplings": [{"pair": "Ru–Ru", "distance_Å": 4.98, "neighbours": 2, "spins": "parallel", "J_meV": 0.31}, {"pair": "Ru–Ru", "distance_Å": 5.15, "neighbours": 2, "spins": "opposed", "J_meV": -0.23}, {"pair": "Ru–Ru", "distance_Å": 5.72, "neighbours": 2, "spins": "opposed", "J_meV": 0.02}, {"pair": "Ru–Ru", "distance_Å": 6.51, "neighbours": 2, "spins": "opposed", "J_meV": -0.06}, {"pair": "Ru–Ru", "distance_Å": 6.73, "neighbours": 2, "spins": "parallel", "J_meV": 0.03}, {"pair": "Ru–Ru", "distance_Å": 7.05, "neighbours": 2, "spins": "opposed", "J_meV": -0.16}, {"pair": "Ru–Ru", "distance_Å": 7.3, "neighbours": 2, "spins": "parallel", "J_meV": 0.01}]}, "structure": {"cell": {"a": 6.733, "b": 7.957, "c": 10.454}, "sites": [["K", "4a", 0.0386, 0.2395, 0.1895], ["K", "4a", 0.1328, 0.896, 0.9576], ["Ru", "4a", 0.0933, 0.4372, 0.8803], ["O", "4a", 0.0212, 0.5399, 0.0509], ["O", "4a", 0.1351, 0.238, 0.9442], ["O", "4a", 0.1453, 0.9896, 0.6778], ["O", "4a", 0.1728, 0.3431, 0.7057], ["O", "4a", 0.2024, 0.4253, 0.3705], ["H", "4a", 0.1434, 0.5736, 0.0949], ["H", "4a", 0.1514, 0.222, 0.7079]], "relaxed_in": "r²SCAN", "starting_structure": "a measured one from the Crystallography Open Database"}, "ground_state": {"method": "r²SCAN", "program": "dft", "energy_above_hull_meV_per_atom": 0, "magnetic_order": "antiferromagnetic"}, "notes_on_the_results": {"notes": ["They are fitted to E = −Σ J e·e over pairs of unit vectors, so a positive J favours parallel spins. There are 7 couplings, out to 7.3 Å, which take in those of longer bonds. The fit misses the energies by 0.00 meV per spin, where those energies span 1.2 meV per spin.", "All of one atom's couplings add up to: Ru +1.55 meV. In such a sum each counts as positive where it favours this order. In the model, parallel spins lie 0.84 meV per spin above this order, with the structure held.", "In the model this order is stable against every small turn, so no spiral, canting or other order lies lower.", "The remaining notes are on the crystal's structure and ground state.", "Without a U, the gap in r²SCAN of a compound with moments on an open d shell can be several times too narrow.", "The ground state leaves out spin–orbit coupling, which is strong on Ru, and can change or remove the moments, and with them the order and any gap."]}, "run_times": {"this_property": ["r²SCAN single point, 14 runs (spin-polarised): from 20 s (40 atoms, 24 k-points) to 54 s (80 atoms, 12 k-points) on 16 vCPUs, summing to 8.1 min.", "UppASD, classical Heisenberg Monte Carlo temperature scan with the model's ground state and spin waves (4 spins and 28 couplings per cell, supercells of some thousands of spins): 26 s on 16 vCPUs (AMD EPYC).", "Together these used 2.3 vCPU-hours."]}}